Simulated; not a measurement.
{"formula": "C10H4F4O2", "space_group": "P-1", "property": "effective masses", "method": {"name": "r²SCAN+rVV10 without spin–orbit coupling or phonons, as the bare bands' conductivity masses, averaged over each edge's carriers at 300 K", "program": "The DFT code and BoltzTraP2 26.3.1"}, "notes": ["A carrier's mass is the harmonic mean over directions.", "The distance to the next band is the least at one k-point, among the states within 0.1 eV of the edge.", "A density-of-states mass gives the effective density of states at 300 K, and can lie under the conductivity mass where a band isn't parabolic.", "The remaining notes are on the crystal's structure and ground state.", "In a crystal of molecules, the gap in r²SCAN+rVV10 was typically 35 to 45% narrower than by G₀W₀ in our tests."], "caution": "Some of these results are doubtful; see the notes after them.", "values": {"electron_mass_mₑ": 1.9, "electron_masses_by_direction_mₑ": {"at 18° from [11−1]": 1.1, "at 16° from [111]": 2.9, "at 16° from a": 3.0}, "electron_density_of_states_mass_mₑ": 1.9, "effective_density_of_conduction_states_at_300_K_per_cm3": 6.3e+19, "conduction_bottom_at": "Γ", "distance_to_the_next_conduction_band_eV": 0.26, "hole_mass_mₑ": 33, "hole_masses_by_direction_mₑ": {"at 13° from [101]": 25, "at 16° from [11−1]": 33, "at 12° from [011]": 48}, "hole_density_of_states_mass_mₑ": 9.5, "effective_density_of_valence_states_at_300_K_per_cm3": 7.3e+20, "valence_top_at": "Γ", "distance_to_the_next_valence_band_eV": 0.03}, "structure": {"cell": {"a": 8.728, "b": 9.002, "c": 9.497, "alpha": 93.39, "beta": 99.51, "gamma": 114.38}, "sites": [["C", "2i", 0.028, 0.5004, 0.1496], ["C", "2i", 0.031, 0.0454, 0.8654], ["C", "2i", 0.0276, 0.7659, 0.5002], ["C", "2i", 0.1542, 0.5931, 0.9335], ["C", "2i", 0.1539, 0.0502, 0.1248], ["C", "2i", 0.1622, 0.577, 0.0907], ["C", "2i", 0.1647, 0.0895, 0.9744], ["C", "2i", 0.1801, 0.8356, 0.5441], ["C", "2i", 0.2302, 0.2029, 0.2266], ["C", "2i", 0.2657, 0.5294, 0.8792], ["C", "2i", 0.2893, 0.3302, 0.3068], ["C", "2i", 0.3589, 0.4753, 0.8402], ["C", "2i", 0.3668, 0.9174, 0.591], ["C", "2i", 0.434, 0.0954, 0.5679], ["C", "2i", 0.4465, 0.8321, 0.507], ["H", "2i", 0.1075, 0.2944, 0.5409], ["H", "2i", 0.2335, 0.8823, 0.0754], ["H", "2i", 0.2767, 0.7999, 0.8472], ["H", "2i", 0.3406, 0.4439, 0.377], ["H", "2i", 0.4423, 0.4266, 0.8086], ["H", "2i", 0.4654, 0.0496, 0.2268], ["O", "2i", 0.2082, 0.7645, 0.9224], ["O", "2i", 0.2498, 0.9565, 0.1633], ["O", "2i", 0.4082, 0.9067, 0.7413], ["F", "2i", 0.047, 0.4953, 0.2906], ["F", "2i", 0.0531, 0.0811, 0.7346], ["F", "2i", 0.3211, 0.6546, 0.1726], ["F", "2i", 0.3255, 0.1671, 0.9554], ["F", "2i", 0.3672, 0.1818, 0.6344], ["F", "2i", 0.3905, 0.6714, 0.5171]], "relaxed_in": "r²SCAN+rVV10", "starting_structure": "a measured one from the Crystallography Open Database"}, "ground_state": {"method": "r²SCAN+rVV10", "program": "dft", "energy_above_hull_meV_per_atom": 611, "magnetic_order": "none"}, "notes_on_the_results": {"notes": ["The remaining notes are on the crystal's structure and ground state.", "Its volume ends 6% smaller than in the measured structure from which it began. The calculation leaves out thermal and zero-point expansion."], "on_the_method": {"known_error": "We have no test on crystals of molecules or on bands as narrow as its holes', whose masses depend strongly on the functional, and whose real carriers often hop as small polarons."}}, "run_times": {"this_property": ["r²SCAN+rVV10 single point with band energies, 5 runs (60 atoms, 18 k-points): from 14 s (bands at 50 k-points) to 2.7 min (bands at 320 k-points) on 16 vCPUs, summing to 4.8 min.", "BoltzTraP2, band interpolation and Boltzmann transport (60 atoms, 8 bands, 425 irreducible k-points): 6 s on 4 vCPUs (Intel Xeon).", "Together these used 76 vCPU-minutes."]}}